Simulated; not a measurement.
{"formula": "PbTi2O6", "space_group": "C2/m", "property": "surface energy and band edges", "of": {"face": "(0 1 0)", "termination": "PbTi2O6, with PbTi2O6 at 1.83 Å beneath it as cut"}, "method": {"name": "r²SCAN on a slab, with HSE06 for the band edges that are marked so", "program": "dft", "known_error": "In our tests on ten faces, ionisation energies were on average 0.4 eV off in HSE06 and 0.8 in r²SCAN, and up to 1.1 and 1.7 too low (MgO), and seven faces' affinities 0.3 and 0.4 eV off on average, and up to 0.9 and 1.2; the surface energy is untested."}, "notes": ["The band edges are the crystal's own, and leave out the face's states in the gap.", "The cut breaks 6.7 Pb–O (2.27 Å) and 6.7 Ti–O (1.88 Å) bonds per nm², for the two new faces together.", "The slab is bare and stoichiometric. A learned potential (PET-OMat) chose its cut and starting positions, from which r²SCAN relaxed it, with its middle held. A reconstruction may have been missed.", "The remaining notes are on the crystal's structure and ground state.", "The gap in r²SCAN is typically 20 to 30% too narrow, by our tests."], "values": {"surface_energy_J_per_m2": 1.03, "ionisation_energy_eV": 7.28, "electron_affinity_eV": 5.88, "ionisation_energy_hse06_eV": 7.85, "electron_affinity_hse06_eV": 5.63, "gap_at_face_eV": 0.85, "filled_surface_states_above_valence_top_eV": 0.15, "empty_surface_states_below_conduction_bottom_eV": 0.41, "tensile_surface_stress_averaged_over_directions_N_per_m": 1.7, "outer_atoms_move_out_from_slab_middle_A": {"Ti": -0.08, "O": {"least": -0.16, "greatest": 0.34}, "Pb": -0.27}}, "structure": {"cell": {"a": 9.827, "b": 3.657, "c": 6.711, "beta": 115.84}, "sites": [["Pb", "2a", 0, 0, 0], ["Ti", "4i", 0.177, 0, 0.6155], ["O", "4i", 0.0156, 0, 0.6932], ["O", "4i", 0.2899, 0, 0.4145], ["O", "4i", 0.3484, 0, 0.8946]], "relaxed_in": "r²SCAN", "starting_structure": "a calculated one, made by putting other elements into a structure from the Materials Project or the Crystallography Open Database and relaxing it with the learned potential PET-OMat", "slab": {"atoms": 81, "thickness_A": 16.5, "surface_cell": {"a": 6.71, "b": 9.17, "gamma": 74.7}}}, "ground_state": {"method": "r²SCAN", "program": "dft", "energy_above_hull_meV_per_atom": 17, "magnetic_order": "none"}, "notes_on_the_results": {"notes": ["The values leave out spin–orbit coupling, which takes the crystal's gap from 1.40 to 1.42 eV, and can move both band edges."]}, "run_times": {"this_property": ["The learned potential PET-OMat, first guess at the structure, which DFT may not use (9 atoms): 8 s on 4 vCPUs (Intel Xeon).", "The learned potential PET-OMat, screening and relaxations of candidate slabs, 3 runs (at most 128 atoms): from 55 s (1 face) to 4.2 min (13 faces) on 16 vCPUs, summing to 6.4 min.", "r²SCAN relaxation in a fixed cell, 2 runs (cell with vacuum, 7 steps): 32 s (36 atoms, 10 k-points) and 51 s (27 atoms, 25 k-points) on 4 vCPUs.", "r²SCAN relaxation in a fixed cell, 4 runs (cell with vacuum): from 27 s (54 atoms, 21 k-points, 6 steps) to 59 s (81 atoms, 12 k-points, 9 steps) on 16 vCPUs (AMD EPYC), summing to 2.5 min.", "r²SCAN single point, 6 runs: from 9 s (9 atoms, 352 k-points) to 84 s (27 atoms, 64 k-points, cell with vacuum) on 4 vCPUs, summing to 3.2 min.", "r²SCAN single point, 6 runs: from 10 s (9 atoms, 380 k-points) to 47 s (81 atoms, 20 k-points, cell with vacuum) on 16 vCPUs (AMD EPYC), summing to 3.0 min.", "r²SCAN single point with band energies (54 atoms, 32 k-points, bands at 21 k-points, cell with vacuum): 40 s on 16 vCPUs (AMD EPYC).", "r²SCAN single point with band energies, 2 runs (9 atoms, bands at 1 k-point): 4 s (81 k-points) and 5 s (144 k-points) on 4 vCPUs.", "HSE06 single point with band energies (9 atoms, 144 k-points, bands at 1 k-point): 25 s on 16 vCPUs (Intel Xeon).", "HSE06 single point (36 atoms, 10 k-points, cell with vacuum): 4.6 min on 16 vCPUs (AMD EPYC).", "r²SCAN single point with band energies, 2 runs (cell with vacuum): 56 s (81 atoms, 20 k-points, bands at 17 k-points) and 57 s (36 atoms, 64 k-points, bands at 43 k-points) on 16 vCPUs (AMD EPYC).", "r²SCAN single point (54 atoms, 6 k-points, cell with vacuum): 15 s on 16 vCPUs (AMD EPYC).", "r²SCAN single point (27 atoms, 25 k-points, cell with vacuum): 31 s on 4 vCPUs (AMD EPYC).", "HSE06 single point, 2 runs (cell with vacuum): 49 s (27 atoms, 25 k-points) and 95 s (54 atoms, 6 k-points) on 16 vCPUs (AMD EPYC).", "Together these used 6.3 vCPU-hours.", "These runs were for 3 cuts of its faces together."]}}